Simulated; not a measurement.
{"formula": "MoCo2Pt", "space_group": "I-4m2", "property": "orbital make-up of the electronic states", "method": {"name": "r²SCAN, with Löwdin's projections of the states", "program": "our DFT code", "known_error": "In our tests on 61 crystals, our DFT code and VASP agreed within 0.05 eV on a centre and 1 point on a share nine times in ten, but another choice of orbitals often changes a share by 10 to 60% of itself, and typically moves a centre by 0.1 eV, or by 0.3 for an early metal's d and 0.7 for a metal's p."}, "notes": ["Our DFT code projects the states on free atoms' orbitals, made orthogonal by Löwdin's method, and our own script averages over energy, so counts and shares are approximate.", "A shell's centre is the mean energy of the middle 80% of its filled states, over all its element's atoms, and its marks are the means around their 10% and 90% points. Its count includes its share of the bonds, so a formally empty shell has one too.", "Energies are from the Fermi level, and states are counted down to −12 eV, or −17 for Mo 4d. A shell may have gaps between its marks, so its centre is a mean and needn't be a level. Weight in a distant band can pull a mark far out, and the centre too.", "Densities of states are of both spins, and are converged to about 5%, except beside narrow peaks and in dips. Those at the Fermi level are averaged over about 0.1 eV, so beside a steep edge they take in its tail.", "The rest of the states lies in shells that aren't named, such as most elements' outer s, or in no orbital, as between the atoms. Most metals' empty p shells aren't projected on, so their neighbours' counts and shares take in part of that weight.", "These states are calculated without spin–orbit coupling, which would split Pt 5d.", "The remaining notes are on the crystal's structure and ground state.", "r²SCAN puts the magnetic metals Cr, Fe and Co too low in energy beside many of their compounds, so one that has been made can seem unstable, most of all where that element is among its competing phases.", "r²SCAN can give a metal moments that are too large, or that the real one lacks, and can choose the wrong order."], "structure": {"cell": {"a": 3.713, "c": 7.574}, "sites": [["Mo", "2a", 0, 0, 0], ["Co", "2b", 0, 0, 0.5], ["Co", "2c", 0, 0.5, 0.25], ["Pt", "2d", 0, 0.5, 0.75]], "relaxed_in": "r²SCAN", "starting_structure": "a calculated one from the Alexandria database"}, "values": {"filled_shells": {"Mo 4d": {"electrons_per_atom": 5.4, "centre_eV": -3.27, "lower_mark_eV": -6.1, "upper_mark_eV": -0.7}, "Co 3d": {"electrons_per_atom": 7.7, "centre_eV": -2.48, "lower_mark_eV": -4.8, "upper_mark_eV": -0.9}, "Pt 5d": {"electrons_per_atom": 8.8, "centre_eV": -4.62, "lower_mark_eV": -6.1, "upper_mark_eV": -1.8}}, "states_at_the_fermi_level_per_eV_per_atom": 0.52, "mean_states_per_eV_per_atom_in_ranges_from_the_fermi_level": {"−1.5 to 0 eV": 1.02, "−0.3 to 0 eV": 0.59, "0 to 0.3 eV": 0.59, "0 to 1.5 eV": 1.05}, "shares_at_the_fermi_level_percent": {"Co 3d": 43, "Mo 4d": 38, "Pt 5d": 11, "the rest": 9}, "states_at_the_fermi_level_per_eV_per_atom_of_its_element": {"Mo 4d": 0.77, "Co 3d": 0.44, "Pt 5d": 0.23}}, "ground_state": {"method": "r²SCAN", "program": "our DFT code", "energy_above_hull_meV_per_atom": 116, "magnetic_order": "ferromagnetic"}, "notes_on_the_results": {"notes": ["Within 1.5 eV of the Fermi level the density of states, per eV and atom and averaged over about 0.1 eV, is highest (1.57) at −1.25 eV. Within 1.5 eV of the Fermi level it is lowest (0.52) at the Fermi level."]}, "run_times": {"this_property": ["Our DFT code, r²SCAN single point with density of states (4 atoms, 11×11×11 k-mesh, 20×20×20 k-mesh for the density of states, spin-polarised): 34 s on 16 vCPUs (AMD EPYC)."]}}